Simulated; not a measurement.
{"property": "binding energies and charge levels of a defect pair", "host": "wurtzite ZnO", "formula": "ZnO", "space_group": "P6_3mc", "defect": "F on a site of O next to an interstitial H", "symbol": "F_O–H_i", "method": "The defects' values and the gaps are calculated by DFT, and not measured. The main ones are the hybrid HSE06's, with PBE0's and r²SCAN's beside them where those were obtained. The program is the DFT code, a plane-wave PAW code, at 420 eV, with one mean-value k-point in each supercell. In every functional the cell is held at r²SCAN's lattice, and the host's sites and the distances between them are r²SCAN's. At each charge r²SCAN relaxed many starts in the small cell (sites, bonds made or broken, spins and random moves), and the best of those in the main cell. HSE06 then relaxed the best few at the charges that might be stable, with further starts where a carrier might settle on one atom. PBE0, whose gap is wider, relaxed HSE06's lowest states again. Charged cells have Kumagai and Oba's correction (Phys. Rev. B 89, 195205), by our own code, with the static permittivity. Band edges are the perfect crystal's in the same functional, a hybrid's from a coarse mesh plus r²SCAN's change to a fine one, and they aren't shifted to the measured gap. As a check of the size, r²SCAN's lowest structures were relaxed again in the large cell. There is no spin–orbit coupling, dispersion term or vibrational energy. Each run's spin is collinear and fixed. Open shells with no net spin were tried only on dangling bonds in a covalent crystal, or where some moments had turned over by themselves. Holes on separate anions were mostly tried only with parallel spins, so their net spin is undecided.", "known_error": "Against 60 measured levels of pairs, most of them in Si and none a deep one in an oxide, this method's HSE06 missed by 0.09 eV on average and by at most 0.42, so close levels or spins may be in the wrong order, and 14 of the 60 came out metastable or at or beyond a band's edge. Against 18 measured binding energies HSE06 missed by 0.21 eV on average and by at most 0.74, nearly always binding too strongly. Other functionals' values weren't checked against measurements. Levels in wide-gap oxides and nitrides are probably less sure, since they move with the share of exact exchange. The large cell moved about 95% of r²SCAN's levels and bindings by 0.09 eV or less, though it tends to move a layered host's further. Searching 61 defects again, with three times the random moves, found a lower state in HSE06 for 5 of them, by 0.2 to 0.5 eV, and at 7 of 183 stable charges.", "definitions": "The two parts are nearest neighbours of their kinds of site, and an interstitial lies beside its partner or on an atom beside it. A binding energy is the separate parts' energy less the pair's, so it's positive where they attract. At a fixed charge the parts share it in the cheapest way that their counted states allow, which may leave a hole (h⁺) or an electron (e⁻) to the crystal. At a given Fermi level each has its own stable charge, and electrons come and go at that level. A neutral defect is the lowest of its neutral state and its charged ones with their carriers given to the crystal, at the band's edge or self-trapped. Each charge has the lowest sites, shape and spin that were found for it, so a level may join states on unlike sites. Levels are thermodynamic. Stable charges, structures and unlabelled values are HSE06's. A level at or just beyond an edge is of a localised state, and may lie inside the real gap, above all where HSE06's is too narrow. Another functional's values are for the same charges, from its own valence band, and may lie outside its own gap. They're left out where no such state was obtained in it, or its lowest isn't counted. A state isn't counted if a carrier has over 30% of its weight spread on the far half of the atoms, so shallow, hydrogen-like levels are missing, and such a donor or acceptor shows as charged across the gap. Nor is one in which the host breaks down at an extreme charge, by joining its anions with more holes than the parts bring or by further atoms leaving their sites, though most that have a milder charge's shape do count, as do most pairs with v_O at +2. Such states weren't searched in full. A state's energy is its cell's less the perfect cell's, with its electrons exchanged at the valence band's top and no reservoir for its atoms. Its nearest atoms are in Å from its middle. An atom's moment is the spin in its share of the cell, which can be a neighbour's dangling bond's. A small v is a vacancy.", "notes_with_values_in_HSE06_unless_they_name_another_method": ["Some of these results are doubtful; see the notes after them."], "band_gap_eV": {"HSE06": 2.53, "PBE0": 3.21, "r2SCAN": 1.24}, "binding_energies": {"at_fixed_charge": [{"reaction": "F_O(+1) + H_i(+1) → F_O–H_i(+2)", "binding_eV": {"HSE06": -0.51, "PBE0": -0.51, "r2SCAN": -0.49, "r2SCAN_in_the_large_cell": -0.49}}, {"reaction": "F_O(+1) + H_i(+1) + 2 e⁻ → F_O–H_i(0)", "binding_eV": {"HSE06": -0.29}}], "by_fermi_level_in_HSE06": [{"fermi_level": "the valence band's top", "reaction": "F_O(+1) + H_i(+1) → F_O–H_i(+2)", "binding_eV": {"HSE06": -0.51}}, {"fermi_level": "mid-gap", "reaction": "F_O(+1) + H_i(+1) → F_O–H_i(+2)", "binding_eV": {"HSE06": -0.51}}, {"fermi_level": "the conduction band's bottom", "reaction": "F_O(+1) + H_i(+1) + 2 e⁻ → F_O–H_i(0)", "binding_eV": {"HSE06": -0.29}}], "between_neutral_defects_in_HSE06": {"binding_eV": {"HSE06": -0.29}, "with_their_carriers_in_the_crystal": ["F_O(+1)", "H_i(+1)"]}}, "stable_charges_in_HSE06": [2, 0], "charge_transition_levels": [{"transition": "(+2/0)", "above_valence_band_eV": {"HSE06": 2.42, "PBE0": 2.79, "r2SCAN": 1.39, "r2SCAN_in_the_large_cell": 1.39}, "below_conduction_band_in_HSE06_eV": 0.11}], "levels_of_metastable_charges_between": [{"transition": "(+1/0)", "above_valence_band_eV": {"HSE06": 1.18}, "below_conduction_band_in_HSE06_eV": 1.36}], "parts_alone": {"F_O": {"stable_charges_in_HSE06": [1], "charge_transition_levels": []}, "H_i": {"stable_charges_in_HSE06": [1], "charge_transition_levels": []}}, "states": [{"method": "HSE06", "charge": 2, "stable_for_fermi_levels_eV": [0.0, 2.42], "net_spin_μB": 0, "structure": "One H lies between the sites, with 1 O at 0.96 Å. One F lies on a 4-fold site of O, with 4 Zn at 2.03 to 2.39 Å. Those two atoms are 2.68 Å apart. Of the host's other atoms, these have drawn together: Zn–Zn from 3.21 to 2.68 Å, Zn–Zn from 3.21 to 2.68 Å and O–Zn from 3.23 to 2.11 Å. Of the host's other atoms, these have drawn apart: Zn–O from 1.98 to 3.12 Å.", "energy_eV": {"HSE06": -260.348}, "of_which_Kumagai_Oba_correction_eV": 0.71, "nearest_atoms": ["H -0.85 -0.48 0.92", "F 0.85 0.48 -0.92", "O -0.79 -0.46 1.87", "Zn -0.88 -0.53 -1.25", "Zn 2.62 -0.56 -0.23", "Zn 0.84 2.54 -0.22", "Zn 0.90 0.52 -3.31", "Zn -2.50 0.54 2.41", "Zn -0.78 -2.45 2.39", "Zn 0.92 0.53 2.40", "O -2.42 0.52 -0.98", "O -0.76 -2.38 -0.99"], "next_state_found": {"method": "HSE06", "higher_by_eV": {"HSE06": 0.36}, "net_spin_μB": 0, "structure": "One F lies on a 4-fold site of O, with 4 Zn at 2.02 to 2.26 Å and 1 H at 2.61 Å. One H lies between the sites, with 1 O at 0.96 Å. Those two atoms are 2.61 Å apart. Of the host's other atoms, these have drawn apart: O–Zn from 1.97 to 3.02 Å."}}, {"method": "HSE06", "charge": 1, "stable_for_fermi_levels_eV": null, "net_spin_μB": 1, "structure": "One F lies on a 4-fold site of O, with 4 Zn at 2.12 to 2.21 Å and 1 H at 2.36 Å. One H lies between the sites, with 3 Zn at 2.00 to 2.13 Å, 3 O at 2.22 to 2.34 Å and 1 F at 2.36 Å. Those two atoms are 2.36 Å apart. Its largest moments, in μB, are 0.56 on H.", "energy_eV": {"HSE06": -256.686}, "of_which_Kumagai_Oba_correction_eV": 0.193}, {"method": "HSE06", "charge": 0, "stable_for_fermi_levels_eV": [2.42, 2.53], "net_spin_μB": 0, "structure": "One F lies 0.82 Å from a 4-fold site of O, with 3 Zn at 1.98 to 2.21 Å and 1 H at 2.21 Å. One H lies between the sites, with 2 Zn at 1.62 to 1.70 Å. Those two atoms are 2.21 Å apart.", "energy_eV": {"HSE06": -255.51}, "of_which_Kumagai_Oba_correction_eV": 0, "nearest_atoms": ["F -0.61 0.65 -0.66", "H 0.61 -0.65 0.66", "Zn -0.28 -2.00 0.51", "Zn 1.29 0.89 0.45", "Zn -2.19 1.09 0.45", "Zn -0.41 0.04 -2.53", "O -0.41 -1.97 2.52", "O 1.26 0.98 2.46", "Zn 2.81 -1.86 0.39", "O 1.30 -2.94 -0.25", "O 2.92 0.00 -0.25", "Zn -0.33 -0.05 2.97", "O -2.06 2.91 -0.22", "O -2.06 0.97 -2.94"]}], "search": {"charges_tried": [-2, -1, 0, 1, 2], "r2SCAN_relaxations_in_the_small_cell": 308, "r2SCAN_relaxations_in_the_main_cell": 26, "HSE06_relaxations": 6}, "host_crystal": {"lattice": "relaxed in r²SCAN", "primitive_cell_Å": ["3.2351 0.0000 0.0000", "-1.6176 2.8017 0.0000", "0.0000 0.0000 5.2112"], "atoms_Å": ["Zn 0.0000 1.8678 5.2096", "Zn 1.6176 0.9339 2.6040", "O 0.0000 1.8678 1.9767", "O 1.6176 0.9339 4.5823"], "static_permittivity_in_r2SCAN_xx_yy_zz": [8.8, 8.8, 9.7], "supercells": {"small": {"atoms": 72, "nearest_image_Å": 10}, "main": {"atoms": 140, "nearest_image_Å": 12.4, "matrix": [[2, 4, -1], [1, -3, -1], [-4, -3, -1]], "k_point": [0.23, -0.23, 0.25]}, "large": {"atoms": 280, "nearest_image_Å": 16}}}, "notes_on_the_results": {"notes_with_values_in_HSE06_unless_they_name_another_method": ["F_O–H_i(+2) was, in r²SCAN, 0.16 eV lower with its parts further apart, which isn't counted."]}, "run_times": ["search of many r²SCAN relaxations, four at a time, in the small cell, 9 runs (72 to 73 atoms): 336 to 1,204 s each on 16 vCPUs (AMD EPYC).", "r²SCAN relaxation, in the main cell, 27 runs: 40 to 228 s each on 8 vCPUs (AMD EPYC).", "HSE06 band edges, in the primitive cell (4 atoms): 8 s on 32 vCPUs (AMD EPYC).", "r²SCAN band edges, in the primitive cell, 2 runs (4 atoms): 5 to 10 s each on 32 vCPUs (AMD EPYC).", "HSE06 relaxation, in the main cell, 7 runs: 5 to 13 s each on one H100.", "r²SCAN relaxation, in the large cell: 57 s on 32 vCPUs (AMD EPYC).", "r²SCAN relaxation, in the large cell, 2 runs: 6 s each on one H100.", "PBE0 relaxation, in the main cell, 3 runs: 5 s each on one H100.", "PBE0 band edges, in the primitive cell (4 atoms): 7 s on 32 vCPUs (AMD EPYC)."]}